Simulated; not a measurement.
{"formula": "Ti2NiPdGe2", "space_group": "Pm", "property": "effective masses", "method": {"name": "r²SCAN without spin–orbit coupling or phonons, as the bare bands' conductivity masses, averaged over each edge's carriers at 300 K", "program": "The DFT code and BoltzTraP2 26.3.1", "known_error": "We have no test on the edges of a gap that may lie between d levels, whose masses depend strongly on the functional."}, "notes": ["A carrier's mass is the harmonic mean over directions.", "The distance to the next band is the least at one k-point, among the states within 0.1 eV of the edge.", "Coordinates of k are in the reciprocal axes of the conventional cell.", "The remaining notes are on the crystal's structure and ground state.", "In an intermetallic compound, boride, carbide or silicide of a transition metal, the gap in r²SCAN can be too wide as well as too narrow."], "values": {"electron_mass_mₑ": 1.1, "electron_masses_by_direction_mₑ": {"at 16° from the normal to the bc plane": 0.83, "along b": 1.3, "at 16° from c": 1.4}, "electron_density_of_states_mass_mₑ": 1.1, "effective_density_of_conduction_states_at_300_K_per_cm3": 2.8e+19, "conduction_bottom_at": "zone-boundary point k = (0.5, 0.5, −0.5)", "distance_to_the_next_conduction_band_eV": 0.18, "hole_mass_mₑ": 1.6, "hole_masses_by_direction_mₑ": {"along b": 0.87, "along a": 1.6, "normal to the ab plane": 17}, "hole_density_of_states_mass_mₑ": 2.6, "effective_density_of_valence_states_at_300_K_per_cm3": 1e+20, "valence_top_at": "Γ", "distance_to_the_next_valence_band_eV": 0.01}, "structure": {"cell": {"a": 7.089, "b": 4.067, "c": 13.54, "beta": 99.58}, "sites": [["Ti", "1a", 0, 0, 0], ["Ti", "1a", 0.2394, 0, 0.7492], ["Ti", "1a", 0.4872, 0, 0.502], ["Ti", "1a", 0.7451, 0, 0.2426], ["Ti", "1b", 0.0072, 0.5, 0.5049], ["Ti", "1b", 0.2447, 0.5, 0.2417], ["Ti", "1b", 0.5033, 0.5, 0.0045], ["Ti", "1b", 0.7641, 0.5, 0.7578], ["Ni", "1a", 0.1847, 0, 0.5657], ["Ni", "1a", 0.688, 0, 0.0619], ["Ni", "1a", 0.9416, 0, 0.8166], ["Ni", "1b", 0.1864, 0.5, 0.0605], ["Pd", "1a", 0.4318, 0, 0.309], ["Pd", "1b", 0.4379, 0.5, 0.8147], ["Pd", "1b", 0.6865, 0.5, 0.5671], ["Pd", "1b", 0.9358, 0.5, 0.3105], ["Ge", "1a", 0.1234, 0, 0.3822], ["Ge", "1a", 0.3708, 0, 0.1169], ["Ge", "1a", 0.6369, 0, 0.88], ["Ge", "1a", 0.8834, 0, 0.6318], ["Ge", "1b", 0.1202, 0.5, 0.879], ["Ge", "1b", 0.3634, 0.5, 0.6249], ["Ge", "1b", 0.6235, 0.5, 0.377], ["Ge", "1b", 0.8733, 0.5, 0.118]], "relaxed_in": "r²SCAN", "starting_structure": "a calculated one from the Open Quantum Materials Database"}, "ground_state": {"method": "r²SCAN", "program": "dft", "energy_above_hull_meV_per_atom": 48, "magnetic_order": "none"}, "run_times": {"this_property": ["r²SCAN single point with band energies, 7 runs (24 atoms, 70 k-points): from 18 s (bands at 1 k-point) to 3.3 min (bands at 320 k-points) on 16 vCPUs (AMD EPYC), summing to 10 min.", "BoltzTraP2, band interpolation and Boltzmann transport (24 atoms, 9 bands, 610 irreducible k-points): 26 s on 4 vCPUs (AMD EPYC).", "Together these used 2.8 vCPU-hours."]}}